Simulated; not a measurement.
{"formula": "Sc2Co2Ge", "space_group": "Immm", "property": "plasma frequency and Fermi velocity", "method": {"name": "r²SCAN", "program": "The DFT code and BoltzTraP2 26.3.1", "known_error": "In our tests on 28 metals, its plasma frequencies missed the measured ones by 13% in the median and were mostly too high, most of all in the magnets Fe and FeSn, at 1.7 and 2.6 times the measured."}, "notes": ["BoltzTraP2 interpolated the bands from 419 irreducible k-points. The sums over the Fermi surface are at 300 K, without spin–orbit coupling. The plasma frequency is Drude's, unscreened. All electrons are taken to have one mean free path λ, which isn't calculated. Correlations that make electrons heavier are left out.", "These are the figures of the magnetic order that is given, and can change much with that order.", "The remaining notes are on the crystal's structure and ground state.", "r²SCAN puts the magnetic metals Cr, Fe and Co too low in energy beside many of their compounds, so one that has been made can seem unstable, most of all where that element is among its competing phases.", "r²SCAN can give a metal moments that are too large, or that the real one lacks, and can choose the wrong order."], "structure": {"cell": {"a": 3.972, "b": 5.045, "c": 7.857}, "sites": [["Sc", "4i", 0, 0, 0.2961], ["Co", "4g", 0, 0.2799, 0], ["Ge", "2b", 0, 0.5, 0.5]], "relaxed_in": "r²SCAN", "starting_structure": "a calculated one from the Alexandria database"}, "values": {"plasma_frequency_eV": 3.27, "rms_fermi_velocity_1e5_m_per_s": 4.29, "resistivity_times_mean_free_path_1e-16_ohm_m2": 22.4, "lowest_plasma_frequency_eV": 1.82, "highest_plasma_frequency_eV": 4.92, "resistivity_times_mean_free_path_along_best_axis_1e-16_ohm_m2": 10.9, "resistivity_times_mean_free_path_along_worst_axis_1e-16_ohm_m2": 57.5, "spin_polarisation_of_current_percent": 34}, "ground_state": {"method": "r²SCAN", "program": "dft", "energy_above_hull_meV_per_atom": 100, "magnetic_order": "ferromagnetic"}, "notes_on_the_results": {"notes": ["The plasma frequency is 4.92 eV along a, 2.15 along c and 1.82 along b, with a root mean square of 3.27.", "The resistivity times λ is 10.9 × 10⁻¹⁶ Ω m² along a, 40.4 along c and 57.5 along b, with a harmonic mean of 22.4.", "The mean plasma frequency is 2.68 eV for the majority spin and 1.88 eV for the minority spin, which add in squares. In these sums the two spins have 0.18 and 0.17 states per eV and atom, with root-mean-square velocities of 4.96 and 3.49 × 10⁵ m/s. With one relaxation time, the current's spin polarisation is 34%, in favour of the majority spin."]}, "run_times": {"this_property": ["r²SCAN single point with band energies, 3 runs (5 atoms, 1,280 k-points, spin-polarised): from 17 s (bands at 152 k-points) to 27 s (bands at 419 k-points) on 16 vCPUs (Intel Xeon), summing to 62 s.", "BoltzTraP2, band interpolation and Boltzmann transport, 2 runs (5 atoms, 8 bands): 5 s (152 irreducible k-points) and 6 s (419 irreducible k-points) on 4 vCPUs (AMD EPYC).", "Together these used 17 vCPU-minutes."]}}